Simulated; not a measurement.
{"formula": "Pd2OF2", "space_group": "I4_1/amd", "property": "dielectric response", "method": {"name": "r²SCAN perturbation theory, at 0 K", "program": "dft", "known_error": "In our tests against measurements, in r²SCAN, electronic permittivities under 5, in transition metals' compounds, were typically 10% off (4 crystals), and static ones under 20 were 4% off (85, mostly measured at room temperature)."}, "notes": ["In our tests on crystals that have gaps under 1.5 eV and no Pb or Bi, the electronic permittivity was up to 40% off.", "The indices and the reflectance, at normal incidence, hold well below the gap and above the vibrations, and the polarisability is by Clausius and Mossotti's relation. A single permittivity is a mean over directions, and the single index and the reflectance follow from the mean electronic permittivity. The principal indices are listed lowest first, and the birefringence is their spread.", "Tensors have x along a and y in the plane of a and b, and a Born tensor is that of the atom at its site's listed position, with a row for each direction of the field.", "The listed frequencies are harmonic, at Γ and transverse, with each degenerate set given once. Stability away from Γ wasn't calculated.", "The remaining notes are on the crystal's structure and ground state.", "In our tests on compounds of Rh, Ir, Pd, Pt or Au with oxygen or a halogen, the gap in r²SCAN was typically 30 to 50% narrower than HSE06's, which may itself be too wide."], "caution": "Some of these results are doubtful; see the notes after them.", "structure": {"origin_choice": 2, "cell": {"a": 6.005, "c": 10.413}, "sites": [["Pd", "8c", 0, 0, 0], ["O", "4a", 0, 0.75, 0.125], ["F", "8e", 0, 0.25, 0.1309]], "relaxed_in": "r²SCAN", "starting_structure": "a calculated one from the Open Quantum Materials Database"}, "values": {"static_permittivity": 6.22, "electronic_permittivity": 4.98, "ionic_permittivity": 1.24, "refractive_index": 2.23, "principal_refractive_indices": [2.11, 2.11, 2.454], "birefringence": 0.344, "reflectance_below_the_gap": 0.145, "electronic_polarisability_Å3_per_formula_unit": 12.8, "static_permittivity_tensor": [[5.87, 0, 0], [0, 5.87, 0], [0, 0, 6.92]], "electronic_permittivity_tensor": [[4.45, 0, 0], [0, 4.45, 0], [0, 0, 6.02]], "born_charges_e": [{"site": "Pd", "mean": 1.53, "tensor": [[-0.31, 0, 0], [0, 3.44, -0.32], [0, -1.5, 1.46]]}, {"site": "O", "mean": -1.04, "tensor": [[-0.96, 0, 0], [0, -0.96, 0], [0, 0, -1.2]]}, {"site": "F", "mean": -1.01, "tensor": [[-0.27, 0, 0], [0, -1.9, 0], [0, 0, -0.86]]}], "infrared_active_frequencies_cm-1": [93, 193, 208, 239, 419, 484, 621, 695], "permittivity_that_each_adds": [0.08, 0.23, 0.12, 0.22, 0.39, 0.04, 0.11, 0.05], "other_optical_frequencies_cm-1": [26, 108, 159, 171, 293, 370, 372, 387, 488, 512, 622], "highest_polar_longitudinal_frequency_cm-1": 703}, "ground_state": {"method": "r²SCAN", "program": "dft", "energy_above_hull_meV_per_atom": 109, "magnetic_order": "none"}, "notes_on_the_results": {"notes": ["The k-mesh may be coarse for the vibrations. It wasn't refined further, since a small error in their forces would change the static permittivity by under 4%.", "The least direct gap is only 1.22 eV in r²SCAN, whose gaps are usually too narrow, so the electronic permittivity and the figures that grow with it may be too large. In our tests r²SCAN's ε∞ was 7% above measurement in GaAs, but 29% in Cu₂O, whose band edge has d states.", "Of the 1.24 that the ions add to the mean permittivity, 0.39 comes from the vibration at 419 cm⁻¹ (kinetic energy 75% F and 24% Pd), 0.23 from that at 193 cm⁻¹ (58% F and 40% Pd) and 0.22 from that at 239 cm⁻¹ (84% Pd and 13% F). The polar vibrations' mean frequency, weighted by what each adds and taken over inverse squares, is 222 cm⁻¹.", "The lowest optical vibration's kinetic energy is 100% F, and the highest one's 92% O.", "The lowest vibration at Γ, at 26 cm⁻¹, is too near zero to tell whether the crystal would distort.", "The structure's symmetry forbids piezoelectricity.", "The remaining notes are on the crystal's structure and ground state.", "The crystal's relaxation began in space group Fddd with 10 atoms in the primitive cell, and ended within 0.03 Å of the higher symmetry of space group I4_1/amd."]}, "run_times": {"this_property": ["r²SCAN DFPT Γ-point phonons, permittivity and Born charges with their ground state (10 atoms, 5×5×5 k-mesh, further k-points of its own for the field's response): 43 s on 16 vCPUs (Intel Xeon)."]}}